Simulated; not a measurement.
{"formula": "YZr2Ir3", "space_group": "P4/mmm", "property": "Bader charges", "method": {"name": "r²SCAN, with Bader's analysis of the density", "program": "our DFT code", "known_error": "In our tests on over 100 crystals, our DFT code's and VASP's mean charges of an element differed by 0.01 e in the median, and by about 0.3 e at most, in perchlorates, where our DFT code's match a calculation with all the electrons."}, "notes": ["Sites are numbered by element in the order of the structure's list, and are given only where an element's atoms differ by 0.05 e or more.", "A Bader charge is not an oxidation state: in a salt it's usually smaller, and in an alloy it also counts how the atoms share the space.", "Our own script averages the atoms' charges, and gives any maximum of the density on a bond between two like atoms of a non-metal or metalloid to those atoms.", "Electrons between the atoms, as in an electride, count as an atom's unless the density has a maximum there.", "The values leave out spin–orbit coupling."], "caution": "The crystal's structure or ground state is in some doubt; see the notes after the results.", "values": {"mean_charges_e": {"Y": 1.68, "Zr": 1.76, "Ir": -1.73}, "charges_of_unlike_sites_e": {"Ir1": -1.66, "Ir2": -1.77}, "mean_basin_volumes_Å3": {"Y": 14.5, "Zr": 12.2, "Ir": 24.4}}, "structure": {"cell": {"a": 3.252, "c": 10.603}, "sites": [["Y", "1a", 0, 0, 0], ["Zr", "2g", 0, 0, 0.3383], ["Ir", "1d", 0.5, 0.5, 0.5], ["Ir", "2h", 0.5, 0.5, 0.1936]], "relaxed_in": "r²SCAN", "starting_structure": "a calculated one from the Alexandria database"}, "ground_state": {"method": "r²SCAN", "program": "our DFT code", "energy_above_hull_meV_per_atom": 58, "magnetic_order": "antiferromagnetic", "kind_of_order_is_decided_in_this_method": false}, "notes_on_the_results": {"notes": ["The remaining notes are on the crystal's structure and ground state.", "The magnetic order is undecided, since the lowest states are too close to rank with confidence. Only some starts reach its moments, and DFT often gives such a metal moments that the real one lacks, so this one's may not be real.", "The moments vanish in a run with spin–orbit coupling, so the magnetic order that is given may exist only without it."]}, "run_times": {"this_property": ["Our DFT code, r²SCAN single point with Bader charges (6 atoms, 768 k-points, spin-polarised): 96 s on 4 vCPUs (AMD EPYC)."]}}